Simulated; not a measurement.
{"formula": "Ta4W3Ru", "space_group": "Pmmm", "property": "Bader charges", "method": {"name": "r²SCAN, with Bader's analysis of the density", "program": "our DFT code", "known_error": "In our tests on over 100 crystals, our DFT code's and VASP's mean charges of an element differed by 0.01 e in the median, and by about 0.3 e at most, in perchlorates, where our DFT code's match a calculation with all the electrons."}, "notes": ["Sites are numbered by element in the order of the structure's list, and are given only where an element's atoms differ by 0.05 e or more.", "A Bader charge is not an oxidation state: in a salt it's usually smaller, and in an alloy it also counts how the atoms share the space.", "Our own script averages the atoms' charges, and gives any maximum of the density on a bond between two like atoms of a non-metal or metalloid to those atoms.", "Electrons between the atoms, as in an electride, count as an atom's unless the density has a maximum there.", "The values leave out spin–orbit coupling."], "structure": {"cell": {"a": 3.202, "b": 4.547, "c": 9.074}, "sites": [["Ta", "1a", 0, 0, 0], ["Ta", "1c", 0, 0, 0.5], ["Ta", "2r", 0, 0.5, 0.2523], ["W", "1f", 0.5, 0.5, 0], ["W", "2s", 0.5, 0, 0.2528], ["Ru", "1h", 0.5, 0.5, 0.5]], "relaxed_in": "r²SCAN", "starting_structure": "a calculated one from the Alexandria database"}, "values": {"mean_charges_e": {"Ta": 0.84, "W": -0.7, "Ru": -1.27}, "charges_of_unlike_sites_e": {"Ta1": 0.75, "Ta2": 0.94, "Ta3": 0.84}, "mean_basin_volumes_Å3": {"Ta": 14.3, "W": 18.7, "Ru": 18.8}}, "ground_state": {"method": "r²SCAN", "program": "our DFT code", "energy_above_hull_meV_per_atom": 4, "magnetic_order": "none"}, "run_times": {"this_property": ["Our DFT code, r²SCAN single point with Bader charges (8 atoms, 640 k-points): 58 s on 4 vCPUs (AMD EPYC)."]}}